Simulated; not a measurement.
{"formula": "PdSnI4", "space_group": "C2/c", "property": "electric field gradients and quadrupole couplings", "method": {"name": "r²SCAN+rVV10", "program": "dft", "known_error": "In our tests on 74 crystals, 83 quadrupole couplings of various elements lay typically 10% from the measured ones, and within 25% four times in five, though small ones can be far off."}, "notes": ["The gradients are for atoms at rest. Vzz is the tensor's principal value of largest size. A coupling is the size of eQVzz/h, for the isotope's tabulated quadrupole moment Q (Stone, IAEA, INDC(NDS)-0833, 2021). A site's number counts its element's sites in the structure's order.", "Spin–orbit coupling is left out, which can move the gradients at and beside Sn and I. In our tests it moved some heavy elements' by next to nothing, and Bi's in Bi₂Se₃ by over half."], "caution": "The crystal's structure or ground state is in some doubt; see the notes after the results.", "structure": {"cell": {"a": 10.57, "b": 8.279, "c": 9.857, "beta": 89.82}, "sites": [["Pd", "4c", 0.25, 0.25, 0], ["Sn", "4e", 0, 0.0218, 0.25], ["I", "8f", 0.0047, 0.25, 0.9588], ["I", "8f", 0.2146, 0.4223, 0.2219]], "relaxed_in": "r²SCAN+rVV10", "starting_structure": "a calculated one from the Alexandria database"}, "values": {"sites": {"Pd": {"Vzz_1e21_V_per_m2": null}, "Sn": {"Vzz_1e21_V_per_m2": 4.6, "asymmetry": 0.42}, "I1": {"Vzz_1e21_V_per_m2": 36.7, "asymmetry": 0.7, "Vzz_axis": "towards a neighbouring Pd", "isotope": "127I", "quadrupole_coupling_size_MHz": 610, "highest_NQR_line_MHz": 170}, "I2": {"Vzz_1e21_V_per_m2": 47.0, "asymmetry": 0.79, "Vzz_axis": "towards a neighbouring Pd", "isotope": "127I", "quadrupole_coupling_size_MHz": 781, "highest_NQR_line_MHz": 214}}}, "ground_state": {"method": "r²SCAN+rVV10", "program": "dft", "energy_above_hull_meV_per_atom": 28, "magnetic_order": "none"}, "notes_on_the_results": {"notes": ["In 10²¹ V/m², Vzz comes out as −13.3 (asymmetry 0.01) at Pd. That isn't given as a value, since it's what is left of large parts that cancel, on which our codes have disagreed.", "By Löwdin's projections, I1's p orbital along the axis of Vzz holds 1.57 electrons, and the two across it 1.77 each on average; I2's p orbital along the axis of Vzz holds 1.55 electrons, and the two across it 1.83 each on average. These counts move charge from anions to cations, so they compare only between sites with like neighbours, and to about 0.03 electron. In our tests such counts followed large changes of a gradient, but not always those of about 10%.", "The remaining notes are on the crystal's structure and ground state.", "In our tests on compounds of Rh, Ir, Pd, Pt or Au with oxygen or a halogen, so narrow a gap in r²SCAN+rVV10 was typically 45 to 65% narrower than HSE06's, which may itself be too wide."]}, "run_times": {"this_property": ["r²SCAN+rVV10 single point with electric field gradients (12 atoms, 96 k-points): 10 s on 16 vCPUs (Intel Xeon).", "r²SCAN+rVV10 single point (12 atoms, 96 k-points): 30 s on 16 vCPUs (Intel Xeon).", "Together these used 11 vCPU-minutes."]}}